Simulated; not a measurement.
{"formula": "SrAuSi3", "space_group": "I4mm", "property": "relaxed structure and ground state", "method": {"name": "optB86b-vdW", "program": "VASP 6.6.1", "in_general": "The crystal is relaxed with density functional theory in VASP, a plane-wave PAW code, using optB86b-vdW, a nonlocal van der Waals functional, with spin. DFT starts from a learned potential's guess (PET-MAD or PET-OMat) where that lies near the starting structure, and from the starting structure too where the guess goes far. A few collinear magnetic orders are tried wherever a moment survives, and the relaxation keeps the starting symmetry unless such an order lowers it. All this is at 0 K, for perfectly ordered crystals, without zero-point energy, spin–orbit coupling or a Hubbard U. VASP gives the energies, forces and stresses, and our own optimiser moves the atoms and the cell, with the stress corrected for the finite cutoff."}, "structure": {"cell": {"a": 4.444, "c": 9.848}, "sites": [["Sr", "2a", 0, 0, 0], ["Au", "2a", 0, 0, 0.3667], ["Si", "2a", 0, 0, 0.6215], ["Si", "4b", 0, 0.5, 0.2433]], "relaxed_in": "optB86b-vdW", "starting_structure": "a calculated one from the Materials Project", "before_relaxation": {"space_group": "I4mm", "cell": {"a": 4.428, "c": 9.91}, "sites": [["Sr", "2a", 0, 0, 0], ["Au", "2a", 0, 0, 0.3658], ["Si", "2a", 0, 0, 0.6205], ["Si", "4b", 0, 0.5, 0.2432]]}}, "values": {"volume_Å3_per_atom": 19.45, "density_g_per_cm3": 6.3, "formation_energy_eV_per_atom": -0.398, "band_gap_eV": 0.0, "magnetic_order": "none"}, "notes_on_the_results": {"notes": ["Relaxed SrAuSi₃: space group I4mm, 5 atoms in the primitive cell, 19.45 Å³ per atom, 6.30 g/cm³", "Neighbours: Sr has 12 Si (4 at 3.27, 4 at 3.36 and 4 at 3.37 Å) and 4 Au at 3.41 Å [1 more Si at 3.73 Å]. Au has 5 Si (1 at 2.51 and 4 at 2.53 Å) and 4 Sr at 3.41 Å. Si1 has 1 Au at 2.51 Å, 4 Si at 2.53 Å and 4 Sr at 3.36 Å [1 more Sr at 3.73 Å]. Si2 has 2 Si at 2.53 Å, 2 Au at 2.53 Å and 4 Sr (2 at 3.27 and 2 at 3.37 Å) [4 more Si at 3.14 Å].", "Formation energy: −0.398 eV per atom, from fcc Sr (space group Fm-3m), fcc Au (space group Fm-3m) and Si (space group Fd-3m).", "Magnetism: no moments survive from a start with parallel spins.", "Band gap (optB86b-vdW): none, so it is a metal. The density of states at the Fermi level, averaged over about 0.1 eV, is 0.25 per eV per atom."]}, "run_times": {"this_calculation": ["VASP, optB86b-vdW single point, 2 runs (5 atoms): 33 s (75 k-points, spin-polarised, light settings) and 37 s (512 k-points) on 16 vCPUs.", "The learned potential PET-OMat, finite-difference Hessian to precondition DFT's relaxation, 2 runs (5 atoms): 11 to 12 s each on 4 vCPUs (AMD EPYC).", "VASP, optB86b-vdW relaxation, 2 runs (5 atoms): 1.9 min (512 k-points, 4 steps) and 2.0 min (200 k-points, 3 steps) on 16 vCPUs.", "VASP, optB86b-vdW single point with band energies (5 atoms, 512 k-points, bands at 114 k-points): 66 s on 16 vCPUs (AMD EPYC).", "Together these used 1.7 vCPU-hours."]}}